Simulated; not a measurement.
{"formula": "Ca2Al2SiO7", "space_group": "P-42_1m", "property": "refractive index and optical absorption", "method": {"name": "r²SCAN by independent particles, moved to HSE06's gap, without excitons, local fields, phonons or spin–orbit coupling", "program": "dft", "known_error": "In our tests on 54 crystals with direct gaps over 1.2 eV, it missed the refractive index measured below the gap by 3% on average, while Abbe numbers were about a quarter too high, and absorption near the edge was often only half the measured."}, "notes": ["The onsets share the error of HSE06's gap. In our tests on 19 crystals other than halides to which it gave over 6 eV, HSE06 missed the measured gap, mostly an edge of absorption, by 0.65 eV on average, and was usually too narrow.", "The remaining notes are on the crystal's structure and ground state.", "A real form can lie above another if it is made at high pressure or temperature. DFT can also misrank two forms, as r²SCAN puts rutile above anatase, and hcp Co above bcc.", "The gap in r²SCAN is typically 20 to 30% too narrow, by our tests."], "values": {"refractive_index_at_long_wavelengths": 1.66, "electronic_permittivity": 2.75, "refractive_index_at_589_nm": 1.67, "refractive_index_at_589_nm_by_polarisation": {"across c": 1.68, "along c": 1.67}, "birefringence_at_long_wavelengths": 0.007, "birefringence_at_589_nm": 0.008, "abbe_number": 61, "onset_of_direct_absorption_at_1_per_μm_eV": 6.36, "onset_above_band_gap_eV": 0.27, "onset_of_direct_absorption_at_10_per_μm_eV": 7.37, "direct_absorption_at_589_nm_per_μm": 0, "efficiency_of_an_ideal_solar_cell_0.5_μm_thick_by_direct_absorption_percent": 0.0}, "measured": ["Measured: refractive index 1.669 (gehlenite, at 589 nm).", "Measured: refractive index 1.669 (gehlenite, single crystal, at 589 nm, in the basal plane, synthetic).", "Measured: refractive index 1.658 (gehlenite, at 589 nm, along c).", "Measured: refractive index 1.669 (gehlenite, single crystal, at 589 nm, in the basal plane, 298 K).", "Measured: refractive index 1.658 (gehlenite, single crystal, at 589 nm, along c, 298 K).", "Measured: refractive index 1.669 (gehlenite, at 589 nm, in the basal plane).", "Measured: refractive index 1.658 (gehlenite, single crystal, at 589 nm, along c, synthetic).", "Measured: size of the birefringence 0.011 (gehlenite).", "Measured: size of the birefringence 0.011 (gehlenite, at 589 nm, approximate value)."], "structure": {"cell": {"a": 7.605, "c": 5.121}, "sites": [["Ca", "4e", 0.1555, 0.6555, 0.4847], ["Al", "4e", 0.3556, 0.8556, 0.0262], ["Si", "2a", 0, 0, 0], ["O", "2c", 0, 0.5, 0.822], ["O", "4e", 0.3549, 0.8549, 0.6915], ["O", "8f", 0.0932, 0.151, 0.8213]], "relaxed_in": "r²SCAN", "starting_structure": "a calculated one from the Alexandria database"}, "ground_state": {"method": "r²SCAN", "program": "dft", "energy_above_hull_meV_per_atom": 23, "magnetic_order": "none"}, "notes_on_the_results": {"notes": ["Every transition is moved up by 1.02 eV, which makes the least direct gap 6.35 eV, as in HSE06. The band gap in HSE06 is 6.09 eV, and without phonons nothing is absorbed between the two.", "The transition across r²SCAN's least direct gap, at Γ, is allowed: its Kane energy 2|p|²/m is 3.49 eV, as a mean over polarisations (5.2 across c and 0.00 along c). That is summed over the 2 transitions within about 0.03 eV of the lowest.", "Some polarisation reaches 1 per μm at 6.35 eV, and at 6.83 eV all of them do, a spread of 0.48 eV. By axis, it is first reached at 6.35 eV across c and 6.83 eV along c.", "Up to 13 eV, the mean ε₂, smoothed by 0.1 eV, has peaks of 2.2 at 8.7 eV and 3.8 at 11.0 eV.", "The remaining notes are on the crystal's structure and ground state.", "The crystal lies 23 meV per atom above another structure of this formula, one from the Materials Project in space group P2_1."]}, "run_times": {"this_property": ["HSE06 single point (24 atoms, 16 k-points): 14 s on 16 vCPUs (AMD EPYC).", "r²SCAN single point with independent-particle optics (24 atoms, 54 k-points, 159 bands, k·p interpolation between the k-points): 74 s on 4 vCPUs (AMD EPYC).", "r²SCAN single point with independent-particle optics (24 atoms, 54 k-points, 1 k-point for the optics, 63 empty bands): 22 s on 4 vCPUs (AMD EPYC).", "Together these used 10 vCPU-minutes."]}}